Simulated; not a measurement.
{"formula": "SiOF2", "space_group": "Pbcm", "property": "band gap under pressure", "method": {"name": "r²SCAN+rVV10, from cells of slightly less and more volume with the shape and atoms relaxed, at 0 K", "program": "dft", "known_error": "In our tests of r²SCAN on nine mostly stiff crystals without moments, the gap's dE/d ln V was on average 1.0 eV from the measured one and its dE/dP 7 meV per GPa, though a soft crystal's error per GPa can be many times that."}, "notes": ["Its molecules, chains or layers are only weakly bound to one another, so the modulus, and any slope per GPa, is rough.", "The remaining notes are on the crystal's structure and ground state.", "The gap of a halide in r²SCAN+rVV10 is typically 25 to 35% too narrow, by our tests."], "caution": "Some of these results are doubtful; see the notes after them.", "values": {"gap_slope_with_pressure_meV_per_GPa": 86.7, "gap_slope_with_log_volume_eV": -1.22, "least_direct_gap_slope_with_log_volume_eV": -1.22, "hydrostatic_bulk_modulus_GPa": 14.1}, "structure": {"cell": {"a": 7.021, "b": 5.553, "c": 5.321}, "sites": [["Si", "4d", 0.2318, 0.1085, 0.25], ["O", "4c", 0.2895, 0.25, 0], ["F", "4d", 0.0097, 0.0616, 0.25], ["F", "4d", 0.3325, 0.8566, 0.25]], "relaxed_in": "r²SCAN+rVV10", "starting_structure": "a calculated one from the Open Quantum Materials Database"}, "ground_state": {"method": "r²SCAN+rVV10", "program": "dft", "energy_above_hull_meV_per_atom": 11, "band_gap_eV": 7.26, "magnetic_order": "none"}, "notes_on_the_results": {"notes": ["With 2% less and more volume (steps of 0.02 in ln V), and the shape and atoms relaxed, the pressure changes by +0.31 and −0.25 GPa, which is a bulk modulus of 14.1 GPa. Each 1% of volume changes a by 0.19%, b by 0.80% and c by 0.01%.", "The r²SCAN+rVV10 gap changes by +27 meV when squeezed and by −22 meV when stretched, so dE/d ln V is −1.22 eV and dE/dP is 86.7 meV per GPa.", "The gap stays direct, so the least direct gap has nearly the same slope.", "In this method a strain lowers the structure's energy, so it is mechanically unstable, and these results are for it with its symmetry kept.", "The remaining notes are on the crystal's structure and ground state.", "The crystal lies 11 meV per atom above another structure of this formula, one from our own calculations in space group P2_12_12_1."]}, "run_times": {"this_property": ["r²SCAN+rVV10 relaxation in a fixed cell, 8 runs (16 atoms, 200 k-points): from 7 s (1 step) to 17 s (5 steps) on 16 vCPUs, summing to 94 s.", "r²SCAN+rVV10 single point with band energies, 3 runs (16 atoms, bands at 42 k-points): from 4 s (54 k-points) to 5 s (48 k-points) on 16 vCPUs (AMD EPYC), summing to 13 s.", "Together these used 29 vCPU-minutes."]}}